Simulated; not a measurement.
{"material": "amorphous SiO₂/largely crystalline HfO₂ with an oxide layer of 75% W and 25% Nb", "family": "dipole layers between amorphous silica and largely crystalline hafnia", "design": {"dopant": "W", "codopant": "Nb", "share": 25}, "added_cations_1e14_per_cm2": {"Nb": 1.81, "W": 5.44}, "method": "Learned potentials made this structure. NEP89 quenched the two films, and PET-MAD relaxed them, and then, with every mass set to 25 u, melted the middle of the stack at 5000 K, held it at 3200 K for 4.5 ps, cooled it to 1400 K in 9 ps and then to 100 K, and relaxed it. r²SCAN at 500 eV (PAW, Γ point, dipole correction) then relaxed it for up to 12 steps, towards 0.12 eV/Å. Atoms tagged 0 stayed where the potentials put them, and those tagged 2 moved as one body. The undoped stacks' and crystalline oxides' values were calculated beforehand in the DFT code, with the same PAW files. A threshold shift is the vacuum step of a blank, which is the same stack with a layer of HfO₂, less this stack's.", "check_against_measurements": "This method missed its check: for six elements, differences between mean shifts were 0.32 V off, where 0.25 was allowed and predicting no change gives 0.44. That supports a large change's direction, and not its size. The other quantities are unchecked. No measured shift was compared for Nb. No measured shift was compared for W.", "limits": "There is no silicon channel, gate metal or fixed charge, and the layer was put at the interface by hand. The potentials have no explicit long-range electrostatics. PET-MAD's energies favour large dipoles more than r²SCAN's do, so it probably exaggerates differences between layers. The slab's free faces can set its gap. The melt's height is fixed by an assumed volume for each oxide, which the added thickness mostly repeats.", "note": "This is one small glass. Its step scatters from glass to glass by 0.6 to 1.2 V, depending on the layer, so only the mean of many is a prediction. A state's shares are as the DFT code divides it among the atoms, and another division would give other shares.", "zero_of_the_shifts": "The blank only adds HfO₂ to HfO₂, which should shift nothing, yet its vacuum step lies 0.26 ± 0.05 V from that of the stack with no layer, for an unknown cause. So the zero of these shifts is unsure by about that much, and those from the blank were mostly more negative than the measured ones. This layer's mean shift is negative from the blank and positive from the stack with no layer, so the calculation doesn't show which way it moves a threshold.", "threshold_shift_of_all_cells_V": {"mean": -0.154, "standard_error": 0.077, "cells": 127, "mean_from_the_stack_with_no_layer": 0.11}, "r2SCAN": {"vacuum_step_hafnia_less_silica_eV": -0.508, "slab_gap_eV": 2.604, "highest_filled_state_shares": {"O": 0.93, "Si": 0.0, "Hf": 0.07, "W": 0.0, "Nb": 0.0}, "lowest_empty_state_shares": {"O": 0.41, "Si": 0.0, "Hf": 0.02, "W": 0.53, "Nb": 0.03}, "threshold_shift_V": -0.039, "largest_force_left_eV_per_angstrom": 0.093, "dopants": {"Nb": {"effective_coordination_number": 5.31, "oxygen_bond_angstrom": 1.96, "share_of_its_oxygens_on_Si": 0.0, "share_of_its_oxygens_on_Hf": 0.58}, "W": {"effective_coordination_number": 4.14, "oxygen_bond_angstrom": 1.806, "share_of_its_oxygens_on_Si": 0.08, "share_of_its_oxygens_on_Hf": 0.58}}, "Si_O_Si_bridges": 46, "oxygens_on_one_Si": 4, "O_O_bonds": 0}, "structure_from_the_learned_potentials": {"cell_angstrom": [10.5, 10.5, 31.0], "elements": "O O Si Si O O O O O Si O O O Si Si Si O O Si O Si O O Si O Si O Si O O O O O O O Si Si O Si O Si Si Si O O O Si Si O Si O O O O Si O O Si O O O O O O Si O O O O O Si O Hf O O O O Hf Hf Hf O O O O O Hf O Hf O Hf O O O O Hf Hf O O Hf O O O Hf Hf Hf O O O O Hf O O Hf O O Hf Hf O O O O O O O O Hf O Hf O O O O Hf O O O Hf Hf O Hf O O Hf O O W W O O O Nb W O W O O O O O O O O O W W Nb O O O O O O O O O", "tags": "0101110001010011111010110011101101100000001000010100000110111011010100112212122211112121211122221212111212221122211211221221111211121221222112121111111111111111111111111111111", "positions_angstrom": [[4.548, 9.423, 6.492], [9.835, 3.525, 9.548], [1.286, 8.733, 9.101], [0.667, 2.656, 9.893], [3.565, 1.847, 13.455], [3.548, 1.059, 10.92], [8.358, 1.677, 8.662], [8.595, 7.397, 7.955], [8.01, 4.345, 7.767], [4.444, 6.691, 10.439], [7.079, 8.586, 6.002], [0.569, 1.683, 11.166], [4.397, 6.359, 8.879], [4.321, 5.8, 7.382], [5.549, 8.935, 12.066], [3.396, 0.576, 12.472], [8.869, 8.782, 10.078], [7.574, 5.591, 12.764], [8.842, 6.326, 12.104], [0.946, 1.65, 8.644], [9.368, 7.395, 9.386], [2.76, 8.645, 8.413], [5.935, 1.455, 9.903], [2.624, 3.117, 13.815], [8.089, 6.135, 5.776], [7.242, 4.876, 6.423], [6.988, 9.641, 11.696], [4.413, 2.054, 9.976], [4.562, 10.0, 12.764], [6.336, 0.711, 5.52], [4.73, 8.262, 10.79], [3.053, 6.003, 10.936], [6.229, 2.314, 7.559], [5.895, 7.717, 13.074], [2.639, 4.16, 12.609], [0.662, 1.818, 7.033], [0.393, 9.435, 6.426], [3.767, 2.085, 8.494], [6.037, 2.273, 5.962], [2.039, 2.406, 6.457], [8.977, 3.139, 8.231], [6.831, 1.205, 8.56], [0.694, 0.124, 11.585], [0.237, 0.528, 6.127], [6.647, 10.227, 7.939], [4.456, 2.57, 5.821], [3.451, 2.866, 7.076], [8.552, 9.201, 11.611], [1.895, 8.942, 5.984], [2.957, 4.382, 11.057], [9.952, 2.892, 6.948], [6.951, 3.549, 5.45], [3.434, 4.455, 7.359], [9.718, 8.455, 5.833], [8.378, 7.651, 6.368], [4.302, 3.552, 10.612], [1.782, 3.791, 10.129], [3.227, 8.516, 6.839], [9.687, 10.251, 12.084], [10.041, 5.728, 13.096], [1.882, 0.014, 12.687], [3.613, 6.975, 6.512], [5.222, 5.377, 13.943], [5.591, 5.881, 11.252], [6.135, 9.835, 6.442], [8.988, 6.22, 10.494], [0.512, 7.299, 9.278], [8.8, 7.883, 12.531], [0.296, 9.447, 8.039], [5.799, 5.492, 6.816], [6.034, 6.119, 12.795], [1.227, 9.591, 10.449], [1.476, 0.038, 24.02], [5.311, 8.792, 23.541], [9.378, 3.683, 18.305], [0.108, 0.042, 25.493], [6.777, 4.882, 19.807], [9.313, 1.788, 25.12], [1.475, 7.038, 24.019], [9.313, 8.787, 25.123], [1.691, 6.996, 21.93], [9.665, 0.116, 21.654], [1.89, 1.902, 20.045], [1.486, 3.663, 17.749], [5.356, 7.041, 25.499], [3.243, 8.501, 21.635], [8.168, 0.038, 25.548], [0.384, 6.976, 20.244], [2.588, 1.788, 23.736], [0.458, 3.402, 19.625], [10.006, 1.431, 19.442], [0.787, 5.009, 15.603], [0.109, 7.041, 25.493], [8.168, 3.539, 25.547], [4.06, 8.787, 25.124], [6.725, 7.038, 24.025], [1.073, 6.964, 18.106], [0.061, 5.294, 23.536], [8.673, 1.77, 17.917], [7.836, 1.789, 23.737], [5.076, 1.449, 20.782], [2.187, 0.033, 21.807], [4.766, 4.922, 15.785], [1.476, 3.538, 24.019], [0.808, 10.412, 20.094], [8.167, 7.038, 25.55], [5.356, 0.04, 25.498], [7.837, 5.289, 23.736], [3.594, 6.114, 19.369], [3.189, 1.937, 21.525], [7.839, 8.788, 23.737], [5.357, 3.54, 25.499], [4.06, 5.288, 25.125], [7.084, 3.457, 21.871], [2.139, 3.545, 22.046], [4.061, 1.787, 25.126], [8.637, 1.842, 21.631], [9.122, 5.875, 19.619], [0.061, 8.793, 23.536], [5.31, 5.293, 23.542], [9.621, 3.529, 21.203], [0.108, 3.54, 25.491], [2.915, 3.539, 25.547], [10.03, 8.802, 20.03], [7.406, 8.91, 15.54], [8.13, 5.421, 21.391], [1.476, 10.29, 18.207], [6.725, 0.037, 24.026], [10.088, 2.156, 16.399], [1.352, 5.124, 20.176], [4.533, 0.447, 16.282], [2.916, 0.038, 25.548], [7.865, 5.133, 18.069], [0.061, 1.793, 23.534], [2.589, 8.789, 23.733], [9.554, 6.958, 21.778], [9.312, 5.288, 25.121], [6.724, 3.539, 24.025], [5.309, 1.794, 23.541], [3.053, 5.32, 21.373], [4.208, 6.857, 21.788], [2.915, 7.038, 25.546], [8.61, 8.764, 21.585], [2.588, 5.289, 23.735], [3.72, 8.637, 17.786], [6.165, 10.347, 20.164], [2.857, 7.06, 18.086], [6.162, 5.442, 17.01], [7.078, 0.042, 21.934], [4.734, 2.565, 18.375], [2.733, 10.101, 16.845], [9.972, 5.912, 14.95], [7.406, 9.047, 19.951], [1.197, 2.886, 16.152], [1.081, 2.752, 14.198], [8.162, 7.262, 17.644], [5.944, 0.26, 18.44], [1.989, 9.179, 15.599], [4.716, 9.4, 20.558], [7.022, 3.077, 18.003], [2.223, 1.48, 16.327], [2.096, 8.445, 19.986], [9.045, 10.097, 17.501], [5.657, 1.706, 16.909], [8.684, 8.594, 16.613], [5.904, 3.104, 19.878], [8.615, 5.194, 15.757], [7.305, 1.193, 16.409], [3.334, 6.163, 16.612], [4.333, 3.776, 20.784], [7.457, 1.63, 19.942], [5.435, 3.007, 15.709], [3.027, 3.791, 15.245], [9.996, 7.659, 15.519], [7.122, 7.068, 21.918]]}, "structure_after_r2SCAN": {"cell_angstrom": [10.5, 10.5, 31.0], "elements": "O O Si Si O O O O O Si O O O Si Si Si O O Si O Si O O Si O Si O Si O O O O O O O Si Si O Si O Si Si Si O O O Si Si O Si O O O O Si O O Si O O O O O O Si O O O O O Si O Hf O O O O Hf Hf Hf O O O O O Hf O Hf O Hf O O O O Hf Hf O O Hf O O O Hf Hf Hf O O O O Hf O O Hf O O Hf Hf O O O O O O O O Hf O Hf O O O O Hf O O O Hf Hf O Hf O O Hf O O W W O O O Nb W O W O O O O O O O O O W W Nb O O O O O O O O O", "tags": "0101110001010011111010110011101101100000001000010100000110111011010100112212122211112121211122221212111212221122211211221221111211121221222112121111111111111111111111111111111", "positions_angstrom": [[4.548, 9.423, 6.492], [9.833, 3.501, 9.556], [1.286, 8.733, 9.101], [0.644, 2.609, 9.925], [3.736, 1.729, 13.282], [3.581, 0.852, 10.828], [8.358, 1.677, 8.662], [8.595, 7.397, 7.955], [8.01, 4.345, 7.767], [4.507, 6.551, 10.464], [7.079, 8.586, 6.002], [0.52, 1.604, 11.171], [4.397, 6.359, 8.879], [4.321, 5.8, 7.382], [5.6, 8.733, 12.141], [3.462, 0.413, 12.398], [8.87, 8.714, 10.133], [7.675, 5.449, 12.731], [8.957, 6.169, 12.092], [0.946, 1.65, 8.644], [9.37, 7.355, 9.395], [2.76, 8.645, 8.413], [5.946, 1.431, 9.901], [2.763, 2.907, 13.808], [8.089, 6.135, 5.776], [7.242, 4.876, 6.423], [7.044, 9.45, 11.842], [4.402, 1.959, 9.977], [4.576, 9.807, 12.765], [6.336, 0.711, 5.52], [4.829, 8.106, 10.823], [3.111, 5.888, 10.975], [6.229, 2.314, 7.559], [5.898, 7.482, 13.125], [2.678, 4.082, 12.719], [0.662, 1.818, 7.033], [0.393, 9.435, 6.426], [3.767, 2.085, 8.494], [6.037, 2.273, 5.962], [2.039, 2.406, 6.457], [8.977, 3.139, 8.231], [6.831, 1.205, 8.56], [0.702, 0.06, 11.624], [0.237, 0.528, 6.127], [6.647, 10.227, 7.939], [4.456, 2.57, 5.821], [3.451, 2.866, 7.076], [8.614, 9.058, 11.699], [1.895, 8.942, 5.984], [2.96, 4.28, 11.151], [9.952, 2.892, 6.948], [6.951, 3.549, 5.45], [3.434, 4.455, 7.359], [9.718, 8.455, 5.833], [8.378, 7.651, 6.368], [4.27, 3.412, 10.691], [1.758, 3.722, 10.237], [3.227, 8.516, 6.839], [9.726, 10.137, 12.163], [10.168, 5.472, 13.0], [1.928, -0.057, 12.679], [3.613, 6.975, 6.512], [5.413, 5.042, 13.955], [5.642, 5.7, 11.256], [6.135, 9.835, 6.442], [9.023, 6.141, 10.465], [0.512, 7.299, 9.278], [8.943, 7.718, 12.557], [0.296, 9.447, 8.039], [5.799, 5.492, 6.816], [6.116, 5.897, 12.807], [1.226, 9.561, 10.456], [1.762, -0.661, 24.03], [5.597, 8.093, 23.55], [9.616, 3.047, 18.324], [0.393, -0.657, 25.502], [7.054, 4.25, 19.863], [9.599, 1.089, 25.13], [1.761, 6.339, 24.028], [9.599, 8.087, 25.132], [1.979, 6.324, 21.922], [9.982, -0.569, 21.645], [2.187, 1.212, 20.042], [1.698, 3.004, 17.716], [5.642, 6.342, 25.508], [3.539, 7.822, 21.663], [8.454, -0.661, 25.558], [0.667, 6.288, 20.248], [2.874, 1.089, 23.746], [0.746, 2.717, 19.62], [10.296, 0.767, 19.416], [0.954, 4.561, 15.583], [0.394, 6.342, 25.503], [8.453, 2.84, 25.557], [4.346, 8.088, 25.134], [7.01, 6.339, 24.035], [1.362, 6.331, 18.144], [0.346, 4.595, 23.545], [8.91, 1.147, 17.943], [8.122, 1.089, 23.746], [5.367, 0.771, 20.808], [2.483, -0.65, 21.818], [5.027, 4.423, 15.78], [1.761, 2.839, 24.029], [1.109, 9.722, 20.063], [8.453, 6.338, 25.559], [5.642, -0.659, 25.507], [8.123, 4.59, 23.745], [3.876, 5.537, 19.435], [3.467, 1.246, 21.537], [8.124, 8.088, 23.746], [5.642, 2.841, 25.509], [4.346, 4.589, 25.135], [7.356, 2.752, 21.868], [2.415, 2.85, 22.05], [4.347, 1.088, 25.135], [8.942, 1.137, 21.657], [9.414, 5.206, 19.657], [0.347, 8.094, 23.546], [5.596, 4.594, 23.551], [9.899, 2.834, 21.2], [0.393, 2.84, 25.501], [3.201, 2.84, 25.557], [10.317, 8.114, 20.038], [7.506, 8.276, 15.688], [8.436, 4.75, 21.429], [1.686, 9.628, 18.143], [7.011, -0.662, 24.035], [10.256, 1.591, 16.343], [1.64, 4.431, 20.184], [4.738, -0.106, 16.305], [3.202, -0.661, 25.557], [8.102, 4.508, 18.131], [0.346, 1.094, 23.544], [2.875, 8.089, 23.742], [9.85, 6.283, 21.808], [9.598, 4.589, 25.131], [7.01, 2.84, 24.035], [5.595, 1.094, 23.551], [3.336, 4.643, 21.398], [4.482, 6.178, 21.864], [3.201, 6.339, 25.556], [8.903, 8.083, 21.592], [2.874, 4.59, 23.744], [3.972, 8.103, 17.812], [6.449, 9.676, 20.165], [3.142, 6.512, 18.161], [6.429, 4.83, 17.035], [7.384, -0.64, 21.942], [4.975, 1.914, 18.456], [2.965, 9.492, 16.788], [10.15, 5.444, 14.885], [7.702, 8.388, 19.947], [1.372, 2.292, 16.103], [1.256, 2.4, 14.161], [8.406, 6.627, 17.747], [6.196, -0.388, 18.458], [2.313, 8.506, 15.544], [5.02, 8.705, 20.584], [7.24, 2.463, 18.083], [2.356, 0.846, 16.157], [2.393, 7.816, 19.984], [9.255, 9.494, 17.534], [5.862, 1.148, 16.96], [8.84, 7.979, 16.697], [6.216, 2.449, 19.949], [8.784, 4.684, 15.609], [7.512, 0.642, 16.445], [3.659, 5.636, 16.684], [4.627, 3.114, 20.819], [7.755, 0.95, 19.956], [5.621, 2.471, 15.783], [3.218, 3.36, 15.292], [10.157, 7.16, 15.545], [7.414, 6.386, 21.927]]}, "run_times": ["melt and quench of 2 cells with the learned potential PET-MAD, 64 runs (175 atoms): 2,221 to 6,387 s each on 4 vCPUs (AMD EPYC, Intel Xeon).", "r²SCAN relaxation, 128 runs (175 atoms): 112 to 1,471 s each on 16 vCPUs (AMD EPYC, Intel Xeon).", "HSE06 single point, 4 runs (175 atoms): 628 to 1,194 s each on 16 vCPUs (AMD EPYC, Intel Xeon)."]}